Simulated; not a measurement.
{"formula": "Fe3Co", "space_group": "P4/nmm", "property": "magnetic moments under pressure", "method": {"name": "r²SCAN, from cells of slightly less and more volume with the shape and atoms relaxed, at 0 K", "program": "dft", "known_error": "In our tests of r²SCAN on three strongly magnetic metals, the net moment's fall with pressure was within 12% of the measured one in two of them, but three times too small in YFe₂, and in 29 crystals whose d ln m/d ln V was 1 or more, another meta-GGA found no magnetic order in half, and typically differed by a factor of two in the rest."}, "notes": ["The remaining notes are on the crystal's structure and ground state.", "r²SCAN can give a metal moments that are too large, or that the real one lacks, and can choose the wrong order."], "structure": {"origin_choice": 2, "cell": {"a": 2.831, "c": 11.488}, "sites": [["Fe", "2c", 0.25, 0.25, 0.0622], ["Fe", "2c", 0.25, 0.25, 0.5653], ["Fe", "2c", 0.25, 0.25, 0.81], ["Co", "2c", 0.25, 0.25, 0.3133]], "relaxed_in": "r²SCAN", "starting_structure": "a calculated one from the Alexandria database"}, "values": {"log_moment_slope_with_log_volume": 0.51, "hydrostatic_bulk_modulus_GPa": 187}, "ground_state": {"method": "r²SCAN", "program": "dft", "energy_above_hull_meV_per_atom": 0, "magnetic_order": "ferromagnetic"}, "notes_on_the_results": {"notes": ["With 2% less and more volume (steps of 0.02 in ln V), and the shape and atoms relaxed, in the same magnetic order, the pressure changes by +3.90 and −3.57 GPa, which is a bulk modulus of 187 GPa. Each 1% of volume changes a by 0.32% and c by 0.37%.", "The integral of the spin density's size, which is 2.79 μB per atom, changes by −1.03% when squeezed and by +0.99% when stretched, so d ln m/d ln V is 0.51. The net moment changes by −0.082 and +0.079 μB per formula unit."]}, "run_times": {"this_property": ["r²SCAN relaxation in a fixed cell, 5 runs (8 atoms, 864 k-points, spin-polarised): from 12 s (1 step) to 19 s (3 steps) on 16 vCPUs (AMD EPYC), summing to 79 s."]}}